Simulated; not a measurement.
{"formula": "Ca12Zn6Sn", "space_group": "Im-3", "property": "optical response and colour of a metal", "method": {"name": "r²SCAN", "program": "dft", "known_error": "In our tests on 21 metals, its reflectance near 633 nm missed the measured one by 4 percentage points in the median, but by 19 to 28 in copper, TiN and AuAl₂, and in an earlier test by 38 in VN."}, "notes": ["The spectrum is that of independent particles, without local fields or spin–orbit coupling. The free electrons' damping isn't calculated, but taken as 0.1 eV. The transitions between bands are smeared by 0.1 eV, and their lifetimes, which would smooth peaks and dips, are left out.", "A reflectance is a flat surface's at normal incidence, and the colour is that of its mirror reflection in daylight. They and ε are means over polarisations. The film is free-standing and has that mean ε, and the sunlight is AM1.5G. The sphere is far smaller than the wavelength, and a value for a range is a mean over photon energy. The dip is the lowest clear local minimum from 390 to 750 nm, and its place is only rough.", "The lowest plasmon is taken as the first energy at which ε₁ rises through zero with an ε₂ under 2, or under 5 if that zero is sharp. The strongest peak of energy loss can lie far higher. Over 8 eV ε₁ often grazes zero, so the plasmon can be many eV wide, and another zero could have counted. Its energy hasn't been tested against measurement."], "values": {"unscreened_plasma_energy_of_free_electrons_eV": 2.25, "lowest_plasmon_eV": 10.53, "interband_onset_eV": null, "reflectance_percent": {"450 nm": 58, "550 nm": 58, "633 nm": 66, "650 nm": 68}, "permittivity_at_633_nm": {"ε1": -9.1, "ε2": 9.9}, "dip_in_reflectance": {"wavelength_nm": 560, "reflectance_percent": 58}, "interband_ε2": {"0.5 eV": 98, "0.75 eV": 33, "1 eV": 31, "1.25 eV": 26, "1.5 eV": 19, "2 eV": 9.4, "3 eV": 5.1, "5 eV": 3.2}, "plasmonic_quality_−ε1/ε2_at_633_nm": 0.92, "colour_CIELAB": {"L*": 82, "a*": 1, "b*": 1, "C*": 2}, "sunlight_absorbed_by_an_opaque_piece_percent": 36, "daylight_through_a_10_nm_film_percent": 39, "absorption_of_a_small_sphere_in_water_um2_per_um3": {"400 to 700 nm": 34, "700 to 1350 nm": 6.1}, "mean_interband_ε2_from_800_to_2500_nm": 35}, "structure": {"cell": {"a": 10.432}, "sites": [["Ca", "24g", 0, 0.1859, 0.2913], ["Zn", "12e", 0.1197, 0, 0.5], ["Sn", "2a", 0, 0, 0]], "relaxed_in": "r²SCAN", "starting_structure": "a calculated one from the Alexandria database"}, "ground_state": {"method": "r²SCAN", "program": "dft", "energy_above_hull_meV_per_atom": 22, "magnetic_order": "none"}, "notes_on_the_results": {"notes": ["With the transitions between bands, the lowest plasmon lies at 10.53 eV, where the mean ε₁ rises through zero and ε₂, with the free electrons' part, is 0.31.", "Up to 8 eV, the mean ε₂ of the transitions between bands has a local peak of 3.8 at 5.6 eV. It is already over 1 at 0.3 eV, the lowest energy that is looked at, so no onset is given. A clear window, in which it stays under 1 just above the plasmon, is looked for only where the plasmon lies under 5 eV.", "Between 0.5 and 5 eV, a small sphere of it in water absorbs with its most prominent peak at 3.92 eV, where its cross-section for each volume is 106 μm² per μm³ and ε is −2.0 + 3.2i. The sphere's plasmon needs ε₁ near −3.5 and a small ε₂."]}, "run_times": {"this_property": ["r²SCAN single point with independent-particle optics (19 atoms, 5×5×5 k-mesh, 318 bands, k·p interpolation between the k-points): 3.0 min on 4 vCPUs (AMD EPYC)."]}}